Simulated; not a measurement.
{"formula": "TaP", "space_group": "I4_1md", "property": "Seebeck coefficient against doping and temperature", "of": {"carriers": "electrons"}, "method": {"name": "Boltzmann equation at a constant relaxation time, on HSE06's bands with spin–orbit coupling, as our own script fitted them to its levels and r²SCAN's", "program": "The DFT code and BoltzTraP2 26.3.1", "known_error": "In our tests on five undoped semimetals at 300 K, it had the wrong sign in two, and missed the measured coefficients by 8 to 79 μV/K, while it gave another, Fe₂VAl, a false gap of about 1 eV. In later tests with the DFT code on ScAs and WSi₂, whose bands overlap by over 1 eV, it had the right signs, and missed their small coefficients by up to 7 μV/K. Our only test on a doped crystal whose bands overlap by over 0.1 eV in r²SCAN was Cu₃SbSe₄, which is really a semiconductor, and there it missed measured coefficients by up to 370 μV/K."}, "notes": ["BoltzTraP2 interpolated the bands from 704 k-points that symmetry leaves distinct, and misses further points near the edges by about 4 meV.", "Each mass is that of one parabolic band with as many electrons and the same conductivity or Seebeck coefficient. Those are of the electrons alone, and count the undoped crystal's own among them.", "The values without an axis are for grains of all orientations side by side.", "While one sign of carrier conducts, the coefficient depends on how the relaxation time changes with energy, and not on its length. The second set of values has scattering in proportion to the density of states, which in doped crystals missed measurements by more, nearly always falling short, and sometimes had the wrong sign. Among undoped semimetals it had the measured sign in CoSi, NbP, NbAs, TaAs and ScAs, but on r²SCAN's bands not in Fe₂VAl.", "Doping only moves the Fermi level in the static crystal's bands, which is crude at 10²¹ per cm³. Phonon drag and polarons are left out, and whether the crystal can be so doped or so heated isn't calculated."], "caution": "Some of these results are doubtful; see the notes after them.", "structure": {"cell": {"a": 3.324, "c": 11.391}, "sites": [["Ta", "4a", 0, 0, 0], ["P", "4a", 0, 0, 0.4168]], "relaxed_in": "r²SCAN", "starting_structure": "a calculated one from the Materials Project"}, "values": {"net_doping_per_cm3": [1e+18, 1e+19, 1e+20, 1e+21], "seebeck_coefficient_microvolt_per_K": {"300 K": [-2, -11, -71, -53], "600 K": [-11, -16, -65, -91], "900 K": [-20, -23, -52, -111]}, "seebeck_coefficient_with_scattering_by_density_of_states_microvolt_per_K": {"300 K": [44, 42, 12, -5], "600 K": [45, 45, 41, -5], "900 K": [36, 37, 39, 8]}, "seebeck_coefficient_by_axis_microvolt_per_K": {"a": {"300 K": [0, -9, -64, -53], "600 K": [-5, -10, -57, -90], "900 K": [-13, -16, -44, -108]}, "c": {"300 K": [-12, -27, -117, -54], "600 K": [-48, -55, -110, -96], "900 K": [-58, -61, -94, -123]}}, "conductivity_over_relaxation_time_1e18_per_ohm_m_s": {"300 K": [18, 18, 24, 100], "600 K": [29, 29, 32, 98], "900 K": [41, 41, 43, 93]}, "conductivity_over_relaxation_time_by_axis_1e18_per_ohm_m_s": {"a": {"300 K": [24, 24, 31, 130], "600 K": [38, 38, 40, 120], "900 K": [53, 53, 54, 110]}, "c": {"300 K": [6.1, 6.1, 9.7, 63], "600 K": [12, 12, 14, 58], "900 K": [18, 18, 20, 53]}}, "undoped_seebeck_coefficient_microvolt_per_K": {"300 K": -1, "600 K": -11, "900 K": -19}, "undoped_seebeck_coefficient_with_scattering_by_density_of_states_microvolt_per_K": {"300 K": 45, "600 K": 45, "900 K": 36}, "undoped_seebeck_coefficient_by_axis_microvolt_per_K": {"a": {"300 K": 1, "600 K": -5, "900 K": -13}, "c": {"300 K": -10, "600 K": -47, "900 K": -57}}, "undoped_conductivity_over_relaxation_time_1e18_per_ohm_m_s": {"300 K": 18, "600 K": 29, "900 K": 41}, "undoped_conductivity_over_relaxation_time_by_axis_1e18_per_ohm_m_s": {"a": {"300 K": 24, "600 K": 38, "900 K": 53}, "c": {"300 K": 6.1, "600 K": 12, "900 K": 18}}, "undoped_carriers_of_each_sign_per_cm3": {"300 K": 3.6e+19, "600 K": 7.8e+19, "900 K": 1.5e+20}, "fermi_level_above_the_conduction_band_bottom_eV": {"300 K": [0.05, 0.05, 0.1, 0.25], "600 K": [0.03, 0.03, 0.07, 0.23], "900 K": [0.01, 0.01, 0.04, 0.2]}, "conductivity_mass_in_electron_masses": {"300 K": [0.13, 0.13, 0.15, 0.27], "600 K": [0.19, 0.19, 0.2, 0.29], "900 K": [0.25, 0.25, 0.25, 0.32]}, "seebeck_mass_in_electron_masses": {"300 K": [0.88, 0.89, 1.0, 1.8], "600 K": [1.2, 1.2, 1.3, 1.7], "900 K": [1.4, 1.4, 1.5, 1.7]}, "highest_power_factor_over_relaxation_time_1e10_W_per_m_K2_s": {"300 K": 30, "600 K": 82, "900 K": 110}, "doping_at_that_power_factor_per_cm3": {"300 K": 8e+20, "600 K": 9e+20, "900 K": 1e+21}, "seebeck_coefficient_at_that_power_factor_microvolt_per_K": {"300 K": -57, "600 K": -94, "900 K": -111}, "with_a_coefficient_of_at_least_100_microvolt_per_K": {"highest_power_factor_over_relaxation_time_1e10_W_per_m_K2_s": {"600 K": 80}, "doping_at_that_power_factor_per_cm3": {"600 K": 7e+20}, "seebeck_coefficient_at_that_power_factor_microvolt_per_K": {"600 K": -101}}, "overlap_of_these_bands_eV": 0.11}, "ground_state": {"method": "r²SCAN", "program": "dft", "energy_above_hull_meV_per_atom": 0, "magnetic_order": "none"}, "notes_on_the_results": {"notes": ["The bands are r²SCAN's, corrected by a fit to HSE06's own levels at 88 k-points. Near the edges the fit misses a point that is left out of it by about 8 meV, on average.", "The bands have an overlap of 0.11 eV, against an overlap of 0.11 eV in r²SCAN with spin–orbit coupling. A narrow gap or an overlap can change much with the method, and these results with it.", "Within 0.3 eV of their bottom, the conduction bands have minima at a point near k = (0.53, 0.01, 0.06) (8 valleys, with one spin) and at a point near k = (0.24, 0.24, 0) (4 valleys, with one spin, 0.07 eV higher). Here k is in the reciprocal axes of the conventional cell. Valleys with a barrier of under 15 meV between them count as one. Where the coupling parts the spins, a valley that is named for a point may lie beside it.", "If the real crystal has a gap, even HSE06 may leave it too narrow or closed, since the structure was relaxed without one, which can move the bonds that set it.", "The undoped crystal's own electrons and holes change the coefficient by 10 μV/K or more up to 10²⁰ per cm³ at 300 K, up to 10²⁰ at 600 K and up to 10²¹ at 900 K, and the second set's often at heavier doping and lower temperature too. Those values hang on the overlap, and on giving electrons and holes the same relaxation time.", "The undoped values hang on the overlap, and the coefficient above all on the assumption that electrons and holes have the same relaxation time. At 300, 600 and 900 K the two sets disagree even in its sign, so the bands alone don't settle it.", "The highest power factor is sought among the dopings of 10¹⁷ to 10²¹ per cm³ that give the coefficient the carriers' own sign, and leave the Fermi level within 0.5 eV of the overlap. At 900 K it is still rising at one of those limits. At 300 and 600 K its coefficient is under 100 μV/K in size, so the carriers' own conduction of heat would leave a poor thermoelectric.", "The remaining notes are on the crystal's structure and ground state.", "The ground state's bands, in r²SCAN, touch or overlap only slightly, and that functional can close a real gap."]}, "run_times": {"this_property": ["r²SCAN+SOC single point with band energies, 4 runs (4 atoms, 800 k-points): from 10 s (bands at 254 k-points) to 14 s (bands at 262 k-points) on 16 vCPUs (AMD EPYC), summing to 49 s.", "r²SCAN+SOC single point with band energies, 3 runs (4 atoms, 800 k-points): from 20 s (bands at 20 k-points) to 23 s (bands at 58 k-points) on 4 vCPUs (AMD EPYC), summing to 63 s.", "Gaussian-process model of a hybrid's correction to the bands, 4 runs: 2 to 4 s each on 4 vCPUs, summing to 10 s.", "HSE06+SOC single point with band energies, 3 runs (4 atoms, 147 k-points, light settings): from 3.1 min (bands at 20 k-points) to 6.6 min (bands at 28 k-points) on 16 vCPUs (AMD EPYC), summing to 14 min.", "BoltzTraP2, band interpolation and Boltzmann transport (4 atoms, 8 bands, 704 irreducible k-points): 33 s on 4 vCPUs (Intel Xeon).", "BoltzTraP2, band interpolation and search for valleys (4 atoms, 8 bands, 704 irreducible k-points): 32 s on 4 vCPUs (Intel Xeon).", "Together these used 4.1 vCPU-hours."]}}